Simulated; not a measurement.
{"formula": "Cs2Th(PO4)2", "space_group": "I4_1/amd", "property": "electric field gradients and quadrupole couplings", "method": {"name": "r²SCAN", "program": "dft", "known_error": "In our tests on 74 crystals, 83 quadrupole couplings of various elements lay typically 10% from the measured ones, and within 25% four times in five, though small ones can be far off."}, "notes": ["The gradients are for atoms at rest. Vzz is the tensor's principal value of largest size. A coupling is the size of eQVzz/h, for the isotope's tabulated quadrupole moment Q (Stone, IAEA, INDC(NDS)-0833, 2021). A site's number counts its element's sites in the structure's order.", "Spin–orbit coupling is left out, which can move the gradients at and beside Th. In our tests it moved some heavy elements' by next to nothing, and Bi's in Bi₂Se₃ by over half.", "We haven't compared a gradient at Th with measurement, so the known error doesn't cover it.", "The remaining notes are on the crystal's structure and ground state.", "The gap in r²SCAN is typically 20 to 30% too narrow, by our tests."], "caution": "Some of these results are doubtful; see the notes after them.", "values": {"sites": {"Cs": {"Vzz_1e21_V_per_m2": 18.5, "asymmetry": 0.85, "isotope": "133Cs", "quadrupole_coupling_size_MHz": 1.53, "highest_NQR_line_MHz": 0.303}, "Th": {"Vzz_1e21_V_per_m2": -3.48, "asymmetry": 0.0, "isotope": "229Th", "quadrupole_coupling_size_MHz": 262, "highest_NQR_line_MHz": 78.6}, "P": {"Vzz_1e21_V_per_m2": -0.47, "asymmetry": 0.39}, "O1": {"Vzz_1e21_V_per_m2": 8.51, "asymmetry": 0.21, "Vzz_axis": "towards a neighbouring P", "isotope": "17O", "quadrupole_coupling_size_MHz": 5.27, "highest_NQR_line_MHz": 1.57}, "O2": {"Vzz_1e21_V_per_m2": 7.11, "asymmetry": 0.31, "Vzz_axis": "towards a neighbouring P", "isotope": "17O", "quadrupole_coupling_size_MHz": 4.4, "highest_NQR_line_MHz": 1.3}}}, "structure": {"origin_choice": 2, "cell": {"a": 7.22, "c": 17.613}, "sites": [["Cs", "8c", 0, 0, 0], ["Th", "4b", 0, 0.25, 0.375], ["P", "8e", 0, 0.25, 0.197], ["O", "16h", 0, 0.0769, 0.6044], ["O", "16h", 0, 0.0818, 0.251]], "relaxed_in": "r²SCAN", "starting_structure": "a guess, made by putting other elements into another crystal's structure, and relaxing or resizing it with learned potentials"}, "ground_state": {"method": "r²SCAN", "program": "dft", "energy_above_hull_meV_per_atom": 0, "magnetic_order": "none"}, "notes_on_the_results": {"notes": ["By Löwdin's projections, O1's p orbital along the axis of Vzz holds 1.53 electrons, and the two across it 1.76 each on average; O2's p orbital along the axis of Vzz holds 1.55 electrons, and the two across it 1.74 each on average. These counts move charge from anions to cations, so they compare only between sites with like neighbours, and to about 0.03 electron. In our tests such counts followed large changes of a gradient, but not always those of about 10%.", "Where the asymmetry is near 1, Vzz's sign and axis say little."]}, "run_times": {"this_property": ["r²SCAN single point with electric field gradients (26 atoms, 75 k-points): 24 s on 4 vCPUs (Intel Xeon).", "r²SCAN single point (26 atoms, 75 k-points): 56 s on 4 vCPUs (Intel Xeon).", "Together these used 5.3 vCPU-minutes."]}}